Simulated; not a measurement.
{"formula": "Ta3NbV8", "space_group": "P3m1", "property": "electric field gradients and quadrupole couplings", "method": {"name": "r²SCAN", "program": "dft", "known_error": "In our tests on 74 crystals, 83 quadrupole couplings of various elements lay typically 10% from the measured ones, and within 25% four times in five, though small ones can be far off."}, "notes": ["The gradients are for atoms at rest. Vzz is the tensor's principal value of largest size. A coupling is the size of eQVzz/h, for the isotope's tabulated quadrupole moment Q (Stone, IAEA, INDC(NDS)-0833, 2021). A site's number counts its element's sites in the structure's order.", "Spin–orbit coupling is left out, which can move the gradients at and beside Ta. In our tests it moved some heavy elements' by next to nothing, and Bi's in Bi₂Se₃ by over half."], "values": {"sites": {"Ta1": {"Vzz_1e21_V_per_m2": 3.63, "asymmetry": 0.0, "isotope": "181Ta", "quadrupole_coupling_size_MHz": 279, "highest_NQR_line_MHz": 59.7}, "Ta2": {"Vzz_1e21_V_per_m2": 4.51, "asymmetry": 0.0, "isotope": "181Ta", "quadrupole_coupling_size_MHz": 346, "highest_NQR_line_MHz": 74.1}, "Ta3": {"Vzz_1e21_V_per_m2": 5.45, "asymmetry": 0.0, "isotope": "181Ta", "quadrupole_coupling_size_MHz": 418, "highest_NQR_line_MHz": 89.5}, "Nb": {"Vzz_1e21_V_per_m2": 2.42, "asymmetry": 0.0, "Vzz_axis": "along c (towards a neighbouring Ta)", "isotope": "93Nb", "quadrupole_coupling_size_MHz": 18.8, "highest_NQR_line_MHz": 3.13}, "V1": {"Vzz_1e21_V_per_m2": 6.43, "asymmetry": 0.0, "isotope": "51V", "quadrupole_coupling_size_MHz": 8.09, "highest_NQR_line_MHz": 1.73}, "V2": {"Vzz_1e21_V_per_m2": 5.92, "asymmetry": 0.0, "isotope": "51V", "quadrupole_coupling_size_MHz": 7.44, "highest_NQR_line_MHz": 1.59}, "V3": {"Vzz_1e21_V_per_m2": -2.97, "asymmetry": 0.63, "isotope": "51V", "quadrupole_coupling_size_MHz": 3.74, "highest_NQR_line_MHz": 0.768}, "V4": {"Vzz_1e21_V_per_m2": -2.47, "asymmetry": 0.71, "isotope": "51V", "quadrupole_coupling_size_MHz": 3.11, "highest_NQR_line_MHz": 0.63}}}, "structure": {"cell": {"a": 5.071, "c": 8.056}, "sites": [["Ta", "1a", 0, 0, 0], ["Ta", "1a", 0, 0, 0.3752], ["Ta", "1b", "1/3", "2/3", 0.4984], ["Nb", "1b", "1/3", "2/3", 0.8758], ["V", "1c", "2/3", "1/3", 0.437], ["V", "1c", "2/3", "1/3", 0.9371], ["V", "3d", 0.4971, 0.5029, 0.1877], ["V", "3d", 0.8364, 0.1636, 0.6866]], "relaxed_in": "r²SCAN", "starting_structure": "a calculated one from the Open Quantum Materials Database"}, "ground_state": {"method": "r²SCAN", "program": "dft", "energy_above_hull_meV_per_atom": 0, "magnetic_order": "none"}, "notes_on_the_results": {"notes": ["By Löwdin's projections, Nb's d orbitals hold 4.39 electrons, and dxy + dx²−y² − (dxz + dyz)/2 − dz² is +0.03, with z along the axis of Vzz. These counts move charge from anions to cations, so they compare only between sites with like neighbours, and to about 0.03 electron. A positive imbalance makes Vzz more positive, but uneven p orbitals, which aren't counted, often outweigh it.", "At Ta1, Ta2, Ta3, V1, V2, V3 and V4, a coarser mesh of k-points may change the gradient by up to a quarter, or by 0.04 × 10²¹ V/m² where it is small."]}, "run_times": {"this_property": ["r²SCAN single point with electric field gradients (12 atoms, 1,352 k-points): 22 s on 16 vCPUs (AMD EPYC).", "r²SCAN single point with electric field gradients (12 atoms, 600 k-points): 40 s on 4 vCPUs (AMD EPYC).", "r²SCAN single point (12 atoms, 600 k-points): 61 s on 4 vCPUs (AMD EPYC).", "Together these used 13 vCPU-minutes."]}}